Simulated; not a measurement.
{"formula": "AlSnSbO6", "space_group": "P-31c", "property": "band gap", "method": {"name": "HSE06, without phonons or spin–orbit coupling, but for the values that name the coupling", "program": "dft", "known_error": "In our tests on 31 oxides and halides of Zn, Cd, Ga, In, Ge, Sn or Sb, HSE06's gap was nearly always narrower than the measured one, by 0.55 eV on average."}, "notes": ["HSE06's band edges were sought on its k-mesh, at points where the ground state's bands lie at or near their edges, and where its own levels pointed to a narrower gap. So a place that symmetry doesn't fix is usually taken from those bands, and is only rough.", "The change that spin–orbit coupling makes to the gap is from HSE06 made self-consistent with it.", "Coordinates of k are in the reciprocal axes of the conventional cell."], "values": {"band_gap_eV": 3.57, "gap_type": "indirect, but nearly direct", "valence_top_at": "near k = (0.2, 0, 0)", "conduction_bottom_at": "Γ", "least_direct_gap_eV": 3.58, "least_direct_gap_at": "Γ", "band_gap_with_spin_orbit_eV": 3.57, "least_direct_gap_with_spin_orbit_eV": 3.59}, "structure": {"cell": {"a": 4.997, "c": 8.867}, "sites": [["Al", "2c", "1/3", "2/3", 0.25], ["Sn", "2b", 0, 0, 0], ["Sb", "2d", "2/3", "1/3", 0.25], ["O", "12i", 0.0113, 0.3521, 0.1323]], "relaxed_in": "r²SCAN", "starting_structure": "a calculated one from the Alexandria database"}, "ground_state": {"method": "r²SCAN", "program": "dft", "energy_above_hull_meV_per_atom": 42, "band_gap_eV": 2.51, "band_gap_with_spin_orbit_eV": 2.51, "magnetic_order": "none"}, "notes_on_the_results": {"notes": ["At their nearest, the two edges' k-points lie 0.29 Å⁻¹ apart."]}, "run_times": {"this_property": ["HSE06 single point with band energies, 2 runs (18 atoms): 17 s (32 k-points, bands at 1 k-point) and 31 s (75 k-points, bands at 3 k-points) on 16 vCPUs (AMD EPYC).", "HSE06+SOC single point with band energies (18 atoms, 32 k-points, bands at 1 k-point): 2.6 min on 16 vCPUs (AMD EPYC).", "Together these used 54 vCPU-minutes."]}}